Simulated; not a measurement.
{"formula": "Ba2Ag2SeSF2", "space_group": "P4mm", "property": "spin–orbit splittings at the band edges", "method": {"name": "r²SCAN with spin–orbit coupling", "program": "dft", "known_error": "In our tests on 11 semiconductors with no atom heavier than tellurium, r²SCAN's split-off energies were typically 5% under the measured ones (in Carrier and Wei, arXiv:cond-mat/0403409), while its gaps are usually too narrow, and its spin splittings have had only one test against measurement (Sakano et al., arXiv:1205.3005)."}, "notes": ["The bands, and so the gap, were made self-consistent with spin–orbit coupling, with no atom moved.", "The remaining notes are on the crystal's structure and ground state.", "r²SCAN puts Cu's and Ag's filled d levels too high, so such a compound's gap is typically 0.6 to 1.1 eV too narrow, and can close."], "structure": {"cell": {"a": 4.297, "c": 9.445}, "sites": [["Ag", "2c", 0.5, 0, 0], ["Ba", "1a", 0, 0, 0.3258], ["Ba", "1b", 0.5, 0.5, 0.6508], ["Se", "1a", 0, 0, 0.8144], ["S", "1b", 0.5, 0.5, 0.1718], ["F", "2c", 0.5, 0, 0.4889]], "relaxed_in": "r²SCAN", "starting_structure": "a calculated one from the Open Quantum Materials Database"}, "values": {"r²SCAN_gap_without_the_coupling_eV": 1.81, "r²SCAN_gap_with_the_coupling_eV": 1.76, "valence_top_at": "Γ", "conduction_bottom_at": "Γ", "valence_spin_splitting_meV": 0, "valence_spin_splitting_coefficient_α_eV_Å": "under 0.05", "conduction_spin_splitting_meV": 0, "conduction_spin_splitting_coefficient_α_eV_Å": 0.09}, "ground_state": {"method": "r²SCAN", "program": "dft", "energy_above_hull_meV_per_atom": 2, "magnetic_order": "none"}, "notes_on_the_results": {"notes": ["Without the coupling, neither edge is a threefold level that lies clear of the other bands, so no split-off energy is given.", "Spins at the valence edge: the band's two branches lie within 1 meV of each other. Near Γ they have no splitting that is linear in k, or one with a coefficient under 0.05 eV Å. The fit gives about 0.033, which is too small to be resolved here.", "Spins at the conduction edge: the band's two branches lie within 1 meV of each other. Near Γ they part by 2αk, with a linear coefficient α of 0.09 eV Å across [0 0 1] and next to nothing along it. The spins circle round the point at right angles to k, in Rashba's pattern. Their component along any one axis makes up at most 50% of their squared length, with each direction of k weighted by its splitting squared. Rashba's pattern makes up 100% of the spins' squared length, with the same weights."]}, "run_times": {"this_property": ["r²SCAN+SOC single point with band energies (8 atoms, 64 k-points, with a search for the band edges over many further k-points): 28 s on 16 vCPUs (AMD EPYC)."]}}